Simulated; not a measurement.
{"formula": "Y3Sn2Si2", "space_group": "C2/m", "property": "Bader charges", "method": {"name": "r²SCAN, with Bader's analysis of the density", "program": "our DFT code", "known_error": "In our tests on over 100 crystals, our DFT code's and VASP's mean charges of an element differed by 0.01 e in the median, and by about 0.3 e at most, in perchlorates, where our DFT code's match a calculation with all the electrons."}, "notes": ["Sites are numbered by element in the order of the structure's list, and are given only where an element's atoms differ by 0.05 e or more.", "A Bader charge is not an oxidation state: in a salt it's usually smaller, and in an alloy it also counts how the atoms share the space.", "Our own script averages the atoms' charges, and gives any maximum of the density on a bond between two like atoms of a non-metal or metalloid to those atoms.", "Electrons between the atoms, as in an electride, count as an atom's unless the density has a maximum there.", "The values leave out spin–orbit coupling."], "structure": {"cell": {"a": 11.108, "b": 4.275, "c": 7.811, "beta": 115.39}, "sites": [["Y", "2a", 0, 0, 0], ["Y", "4i", 0.1802, 0, 0.6537], ["Sn", "4i", 0.4571, 0, 0.6678], ["Si", "4i", 0.2935, 0, 0.0699]], "relaxed_in": "r²SCAN", "starting_structure": "a calculated one from the Alexandria database"}, "values": {"mean_charges_e": {"Y": 1.55, "Sn": -1.31, "Si": -1.02}, "charges_of_unlike_sites_e": {"Y1": 1.62, "Y2": 1.52}, "mean_basin_volumes_Å3": {"Y": 17.3, "Sn": 34.4, "Si": 23.4}}, "ground_state": {"method": "r²SCAN", "program": "our DFT code", "energy_above_hull_meV_per_atom": 69, "magnetic_order": "none"}, "run_times": {"this_property": ["Our DFT code, r²SCAN single point with Bader charges (7 atoms, 525 k-points): 24 s on 16 vCPUs (Intel Xeon)."]}}